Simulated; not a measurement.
{"formula": "Mg3CrH7", "space_group": "Cmcm", "property": "orbital make-up of the electronic states", "method": {"name": "r²SCAN, with Löwdin's projections of the states", "program": "our DFT code", "known_error": "In our tests on 61 crystals, our DFT code and VASP agreed within 0.05 eV on a centre and 1 point on a share nine times in ten, but another choice of orbitals often changes a share by 10 to 60% of itself, and typically moves a centre by 0.1 eV, or by 0.3 for an early metal's d and 0.7 for a metal's p."}, "notes": ["Our DFT code projects the states on free atoms' orbitals, made orthogonal by Löwdin's method, and our own script averages over energy, so counts and shares are approximate.", "A shell's centre is the mean energy of the middle 80% of its filled states, over all its element's atoms, and its marks are the means around their 10% and 90% points. Its count includes its share of the bonds, so a formally empty shell has one too.", "Energies are from the Fermi level, and states are counted down to −12 eV, or −17 for Cr 3d. A shell may have gaps between its marks, so its centre is a mean and needn't be a level. Weight in a distant band can pull a mark far out, and the centre too.", "Densities of states are of both spins, and are converged to about 5%, except beside narrow peaks and in dips. Those at the Fermi level are averaged over about 0.1 eV, so beside a steep edge they take in its tail.", "The rest of the states lies in shells that aren't named, such as most elements' outer s, or in no orbital, as between the atoms. Most metals' empty p shells aren't projected on, so their neighbours' counts and shares take in part of that weight.", "The remaining notes are on the crystal's structure and ground state.", "r²SCAN can give a metal moments that are too large, or that the real one lacks, and can choose the wrong order.", "r²SCAN puts the magnetic metals Cr, Fe and Co too low in energy beside many of their compounds, so this crystal's energy above the hull may be too high."], "values": {"filled_shells": {"Cr 3d": {"electrons_per_atom": 5.9, "centre_eV": -1.9, "lower_mark_eV": -4.9, "upper_mark_eV": -0.4}, "H 1s": {"electrons_per_atom": 1.4, "centre_eV": -5.08, "lower_mark_eV": -7.8, "upper_mark_eV": -3.5}}, "states_at_the_fermi_level_per_eV_per_atom": 0.052, "mean_states_per_eV_per_atom_in_ranges_from_the_fermi_level": {"−1.5 to 0 eV": 0.24, "−0.3 to 0 eV": 0.16, "0 to 0.3 eV": 0.05, "0 to 1.5 eV": 0.061}, "shares_at_the_fermi_level_percent": {"Cr 3d": 86, "H 1s": 2, "the rest": 12}, "states_at_the_fermi_level_per_eV_per_atom_of_its_element": {"Cr 3d": 0.49, "H 1s": 0.002}}, "structure": {"cell": {"a": 4.716, "b": 8.258, "c": 10.349}, "sites": [["Mg", "4c", 0, 0.0183, 0.25], ["Mg", "8f", 0, 0.337, 0.0671], ["Cr", "4a", 0, 0, 0], ["H", "4c", 0, 0.2948, 0.25], ["H", "8f", 0, 0.1638, 0.5971], ["H", "16h", 0.2427, 0.4272, 0.5969]], "relaxed_in": "r²SCAN", "starting_structure": "a guess, made by putting other elements into another crystal's structure, and relaxing or resizing it with learned potentials"}, "ground_state": {"method": "r²SCAN", "program": "our DFT code", "energy_above_hull_meV_per_atom": 44, "magnetic_order": "ferromagnetic"}, "notes_on_the_results": {"notes": ["Within 1.5 eV of the Fermi level the density of states, per eV and atom and averaged over about 0.1 eV, is highest (0.44) at −0.90 eV. It stays above half of that from −1.33 to −0.73 eV. Unaveraged, it is under 0.002, as in a gap or a very light band, from about +0.88 to +1.48 eV.", "The remaining notes are on the crystal's structure and ground state.", "The crystal's relaxation began in space group P6_3/mmc with 22 atoms in the primitive cell, and didn't keep that symmetry."]}, "run_times": {"this_property": ["Our DFT code, r²SCAN single point with density of states (44 atoms, 160 k-points, 784-point k-mesh for the density of states, spin-polarised): 3.6 min on 16 vCPUs (Intel Xeon)."]}}